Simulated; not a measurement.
{"formula": "Ti3Al", "space_group": "I4/mmm", "property": "electric field gradients and quadrupole couplings", "method": {"name": "r²SCAN", "program": "dft", "known_error": "In our tests on 74 crystals, none a known magnet or with a U, 83 quadrupole couplings lay typically 10% from the measured ones, but small ones can be far off, and in four salts with nearly degenerate d orbitals Fe's Mössbauer splittings were mostly 1.6 to 3 times too large."}, "notes": ["The gradients are for atoms at rest. Vzz is the tensor's principal value of largest size. A coupling is the size of eQVzz/h, for the isotope's tabulated quadrupole moment Q (Stone, IAEA, INDC(NDS)-0833, 2021). A site's number counts its element's sites in the structure's order.", "The gradients are those of the magnetic state, whose order, uneven filling of the orbitals or slight distortion can give a site a gradient or an asymmetry that the structure's symmetry forbids. Where it makes a site's atoms differ, the largest is given. An NQR line leaves out the hyperfine field of that order, which would split it."], "caution": "Some of these results are doubtful; see the notes after them.", "values": {"sites": {"Ti1": {"Vzz_1e21_V_per_m2": -5.03, "asymmetry": 0.06, "isotope": "49Ti", "quadrupole_coupling_size_MHz": 30.1, "highest_NQR_line_MHz": 6.44}, "Ti2": {"Vzz_1e21_V_per_m2": 0.52, "asymmetry": 0.33, "isotope": "49Ti", "quadrupole_coupling_size_MHz": 3.11, "highest_NQR_line_MHz": 0.66}, "Al": {"Vzz_1e21_V_per_m2": 0.37, "asymmetry": 0.13, "Vzz_axis": "at 85° to its shortest bond (to Ti)", "isotope": "27Al", "quadrupole_coupling_size_MHz": 1.31, "highest_NQR_line_MHz": 0.393}}}, "structure": {"cell": {"a": 3.966, "c": 8.544}, "sites": [["Ti", "2a", 0, 0, 0], ["Ti", "4d", 0, 0.5, 0.25], ["Al", "2b", 0, 0, 0.5]], "relaxed_in": "r²SCAN", "starting_structure": "a calculated one from the Open Quantum Materials Database"}, "ground_state": {"method": "r²SCAN", "program": "dft", "energy_above_hull_meV_per_atom": 26, "magnetic_order": "antiferromagnetic"}, "notes_on_the_results": {"notes": ["By Löwdin's projections, Al's p orbital along the axis of Vzz holds 0.95 electrons, and the two across it 0.93 each on average. These counts move charge from anions to cations, so they compare only between sites with like neighbours, and to about 0.03 electron. In our tests an imbalance of under 0.2 electron followed the gradient poorly.", "At Ti1 and Ti2, a coarser mesh of k-points may change the gradient by up to a quarter, or by 0.04 × 10²¹ V/m² where it is small.", "The remaining notes are on the crystal's structure and ground state.", "The crystal lies 26 meV per atom above another structure of this formula, one from the Materials Project in space group P6_3/mmc.", "DFT often gives a metal weak moments that the real one lacks, so this one's may not be real.", "In its magnetic order, a distortion strains the crystal by up to 0.7% and shifts atoms by up to 0.01 Å, which is averaged out in the structure that is given."]}, "run_times": {"this_property": ["r²SCAN single point with electric field gradients, 2 runs (8 atoms, spin-polarised): 39 s (1,512 k-points) and 71 s (3,267 k-points) on 16 vCPUs (AMD EPYC).", "r²SCAN single point (8 atoms, 1,600 k-points, spin-polarised): 29 s on 16 vCPUs (AMD EPYC).", "Together these used 37 vCPU-minutes."]}}